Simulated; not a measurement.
{"formula": "LaYMg3", "space_group": "Imma", "property": "magnetic ground state among collinear orders", "method": {"name": "r²SCAN", "program": "dft", "known_error": "On metals with no moment on V to Ni or in an f shell in our tests, it told rightly whether a magnet has a net moment or is an antiferromagnet in 4 of 7, gave moments to 7 of 18 that have no magnetic order, and made weak magnets' moments several times too large. Its competing phases and elements may have used any of our builds. Put on one zero, their energies agreed within 0.13 meV per atom in nine of ten, but about one magnetic run in fifty ended in another state."}, "notes": ["The moments are spins alone, and a site's is that within a sphere whose radius is about 0.4 of its atom's shortest bond.", "A label such as Y1 counts that element's sites, in the structure's order."], "caution": "Some of these results are doubtful; see the notes after them.", "structure": {"cell": {"a": 5.322, "b": 19.504, "c": 10.839}, "sites": [["La", "8h", 0, 0.0476, 0.1183], ["Y", "4e", 0, 0.25, 0.1166], ["Y", "4e", 0, 0.25, 0.618], ["Mg", "8h", 0, 0.0653, 0.5999], ["Mg", "8h", 0, 0.1433, 0.8596], ["Mg", "8h", 0, 0.1566, 0.3672]], "relaxed_in": "r²SCAN", "starting_structure": "a calculated one from the Alexandria database"}, "values": {"magnetic_order": "ferromagnetic", "kind_of_order_is_decided_in_this_method": false, "net_moment_μB_per_formula_unit": 0.18, "magnetisation_T": 0.015, "site_moments_μB": {"La": -0.04, "Y1": 0.09, "Y2": 0.17}, "spin_polarisation_at_fermi_level_percent": -2, "list_of_orders": [{"order": "parallel spins", "energy_meV_per_magnetic_atom": 0}, {"order": "spins opposed in all of the Y2–Y2 pairs at 10.08 Å", "energy_meV_per_magnetic_atom": 0.5}, {"order": "no moments", "energy_meV_per_magnetic_atom": 4.7}]}, "ground_state": {"method": "r²SCAN", "program": "dft", "energy_above_hull_meV_per_atom": 66}, "notes_on_the_results": {"notes": ["By their coarse meshes of k-points, the list's energies can be several meV off.", "The polarisation is averaged over about 0.1 eV, and is negative since it favours the minority spin.", "The magnetic order is undecided, since the lowest states are too close to rank with confidence. The values are for one of them. DFT often gives a metal weak moments that the real one lacks, so this one's may not be real.", "No state is clearly lower than this one, of those found from ten collinear starts. The list's distances and energies, per Y, are from rougher runs with fewer k-points, on the structure relaxed from parallel spins. With the full k-points, and relaxed only where that promised a gain, the best other state lies 1.0 meV per Y higher. One rougher run, whose opposed spins are slight within the atomic spheres, ended 2.4 meV per Y above parallel spins, and isn't counted among the other states."]}}